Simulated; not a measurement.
{"formula": "Ca5Bi3F", "space_group": "I4/mcm", "property": "point defect", "of": {"defect": "interstitial Bi"}, "method": {"name": "HSE06 supercell at one k-point, with the atoms held where r²SCAN+rVV10 left them after a search in PBEsol, and corrected for its size", "program": "VASP 6.6.1, with our DFT code for the band gap and the permittivities, and pydefect 0.10.1 for the correction"}, "notes": ["Charges from −1 to −3 were calculated, in a supercell of 72 atoms whose images lie 12.2 Å apart. There, at one mean-value k-point, away from Γ, VASP relaxed eleven defect structures with PBEsol, and then, with r²SCAN+rVV10, the best at each charge that the defect held. A relaxation stops, often at its first step in the second functional, once it is predicted to gain under 4 meV more in the first or 8 meV in the second, and that gain is counted. One that runs out of steps may have up to 50 meV left. The size correction (after Kumagai and Oba) uses a static permittivity of 18 to 25 by axis, from our DFT code's perturbation theory with r²SCAN. That functional gives this crystal a direct gap of only 0.48 eV, so the permittivity is a rough one, from a coarse k-mesh that avoids the points of high symmetry.", "Only its likeliest places were calculated, so a lower one may have been missed. Only the nearest neighbours are listed, so longer bonds may be left out.", "A shallow level's depth isn't the hybrid's own, since the model takes its mass and permittivity from the study in r²SCAN.", "The remaining notes are on the crystal's structure and ground state.", "Without spin–orbit coupling, the gap in r²SCAN+rVV10 of a compound of Pb, Bi or Po can be far wider than the real one, as it is in PbTe and Bi₂Te₃.", "With spin–orbit coupling a gap in r²SCAN+rVV10 is usually too narrow, so it needn't be nearer the real one than the gap without."], "caution": "Some of these results are doubtful; see the notes after them.", "structure": {"cell": {"a": 8.601, "c": 13.937}, "sites": [["Ca", "4c", 0, 0, 0], ["Ca", "16l", 0.1466, 0.6466, 0.1421], ["Bi", "4a", 0, 0, 0.25], ["Bi", "8h", 0.3429, 0.8429, 0], ["F", "4b", 0, 0.5, 0.25]], "relaxed_in": "r²SCAN+rVV10", "starting_structure": "a guess, made by putting other elements into another crystal's structure, and relaxing or resizing it with learned potentials"}, "values": {"host_band_gap_eV": 0.42, "stable_charges": [0, -1], "further_charges_may_be_stable": true, "transition_levels": [{"charges": "0/-1", "above_valence_band_eV": 0.0, "below_conduction_band_eV": 0.42, "kind": "shallow acceptor"}]}, "ground_state": {"method": "r²SCAN+rVV10", "program": "our DFT code", "energy_above_hull_meV_per_atom": 0, "magnetic_order": "none"}, "notes_on_the_results": {"notes": ["VASP then ran HSE06 on one of the defect's structures and on the perfect cell, with the atoms held. Those are the states that were stable in r²SCAN or might become so, and the hybrid hasn't tested any other charge. The valence-band top is the perfect cell's highest level, moved by r²SCAN's step from its k-point to the true top, and the gap of 0.4 eV is HSE06's by our DFT code. Spin–orbit coupling is left out, and may narrow that gap by up to about 1 eV.", "As the Fermi level rises through the gap, the defect's charge goes from 0 to −1. (0/−1) is shallow: no supercell had that charge, and a hydrogen-like model with a calculated band mass of 0.29 free-electron masses binds it by under 0.01 eV. No positive state was found to be stable in the gap.", "Counting from the valence-band top, the study from r²SCAN+rVV10's energies, in the same gap, has (0/−1) shallow, under 0.01 eV from the valence-band top by a hydrogen-like model.", "At a charge of −1, it has 1 Bi at 2.83 Å, 4 Ca at 2.97 to 3.10 Å and 1 F at 3.37 Å, and one Bi atom has moved 1.2 Å away from it.", "No run was made at a charge of 0, so a deeper state there isn't ruled out. No run was made at a positive charge, since the search stops where PBEsol shows no level of the defect's own for more holes, so such a state isn't ruled out."], "on_the_method": {"known_error": "This sort of defect wasn't checked systematically, but donors' levels deeper than 0.1 eV were 0.3 eV from measured ones on average, and anion vacancies' 0.5 eV."}}, "run_times": {"this_property": ["Our DFT code, r²SCAN single point, 2 runs (18 atoms): 12 s (16 k-points) and 19 s (75 k-points) on 4 vCPUs (AMD EPYC).", "Our DFT code, r²SCAN single point with band energies (18 atoms, 75 k-points, bands at 49 k-points): 19 s on 16 vCPUs (AMD EPYC).", "Our DFT code, r²SCAN single point with band energies (18 atoms, 75 k-points, bands at 3 k-points): 18 s on 4 vCPUs (AMD EPYC).", "Our DFT code, HSE06 single point with band energies (18 atoms, 32 k-points, bands at 1 k-point): 2.6 min on 16 vCPUs (AMD EPYC).", "Our DFT code, r²SCAN single point with band energies (18 atoms, 75 k-points, bands at 4 k-points): 16 s on 4 vCPUs (AMD EPYC).", "Our DFT code, r²SCAN DFPT permittivity and Born charges with their ground state (18 atoms, 16 k-points): 2.9 min on 16 vCPUs (AMD EPYC).", "Our DFT code, r²SCAN DFPT Γ-point phonons with their ground state (18 atoms, 16 k-points): 18 min on 16 vCPUs (AMD EPYC).", "pydefect, finite-size charge corrections, 14 runs: 2 to 3 s each on 4 vCPUs (AMD EPYC), summing to 32 s.", "Its runs, timed or not, include those on the perfect crystal, and the semilocal search for the defect's structures."]}}